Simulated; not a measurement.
{"formula": "Tl2AgIrCl6", "space_group": "Fm-3m", "property": "effective masses", "method": {"name": "r²SCAN+rVV10 without spin–orbit coupling or phonons, as the bare bands' conductivity masses, averaged over each edge's carriers at 300 K", "program": "The DFT code and BoltzTraP2 26.3.1"}, "notes": ["The distance to the next band is the least at one k-point, among the states within 0.1 eV of the edge.", "Spin–orbit coupling on its heavy atoms can change the masses markedly.", "Coordinates of k are in the reciprocal axes of the conventional cell.", "The remaining notes are on the crystal's structure and ground state.", "r²SCAN+rVV10 puts Cu's and Ag's filled d levels too high, so such a compound's gap is typically 1 to 2 eV too narrow, and can close.", "With spin–orbit coupling a gap in r²SCAN+rVV10 is usually too narrow, so it needn't be nearer the real one than the gap without."], "caution": "Some of these results are doubtful; see the notes after them.", "values": {"electron_mass_mₑ": 0.41, "electron_density_of_states_mass_mₑ": 0.85, "effective_density_of_conduction_states_at_300_K_per_cm3": 1.9e+19, "conduction_bottom_at": "X", "distance_to_the_next_conduction_band_eV": 1.99, "hole_mass_mₑ": 3.7, "hole_density_of_states_mass_mₑ": 17, "effective_density_of_valence_states_at_300_K_per_cm3": 1.7e+21, "valence_top_at": "near k = (1, 0.21, 0.21)", "distance_to_the_next_valence_band_eV": 0.0}, "structure": {"cell": {"a": 9.929}, "sites": [["Tl", "8c", 0.25, 0.25, 0.25], ["Ag", "4a", 0, 0, 0], ["Ir", "4b", 0.5, 0.5, 0.5], ["Cl", "24e", 0.2635, 0, 0]], "relaxed_in": "r²SCAN+rVV10", "starting_structure": "a calculated one from the Alexandria database"}, "ground_state": {"method": "r²SCAN+rVV10", "program": "dft", "energy_above_hull_meV_per_atom": 18, "magnetic_order": "none"}, "notes_on_the_results": {"notes": ["The valence band comes within 0.02 eV of its top at X too.", "The gap of these bands, 1.12 eV, is well under HSE06's with spin–orbit coupling, 1.99, so their edges may be other states than the real ones, or have other shapes."], "on_the_method": {"known_error": "We have no test on bands as narrow as its holes', whose masses depend strongly on the functional, and whose real carriers often hop as small polarons."}}, "run_times": {"this_property": ["r²SCAN+rVV10 single point with band energies, 3 runs (10 atoms, 4×4×4 k-mesh): from 8 s (bands at 16 k-points) to 9 s (bands at 19 k-points) on 4 vCPUs (Intel Xeon), summing to 25 s.", "r²SCAN+rVV10 single point with band energies, 4 runs (10 atoms, 4×4×4 k-mesh): from 7 s (bands at 74 k-points) to 21 s (bands at 320 k-points) on 16 vCPUs (Intel Xeon), summing to 48 s.", "BoltzTraP2, band interpolation and Boltzmann transport (10 atoms, 4 bands, 250 irreducible k-points): 7 s on 4 vCPUs (Intel Xeon).", "Together these used 15 vCPU-minutes."]}}